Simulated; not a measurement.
{"material": "Nb₃Pt on GaP(110)", "family": "metallic compounds on III–V and II–VI semiconductors", "design": {"semiconductor": "GaP", "face": "(110)", "contact": "Nb3Pt"}, "name": "Nb₃Pt on GaP(110)", "semiconductor": "GaP", "semiconductor_face": "(110)", "contact": "Nb3Pt", "contact_structure": "relaxed from COD 1538015", "contact_space_group": "Pm-3n", "spin": "none, so any magnetic order is left out", "terminating_element": null, "segregated_element": null, "method": "Periodic cells of alternating semiconductor and contact, each with two interfaces and its own orientation of the contact, which takes the strain. The learned potential PET-MAD chose each cell's endings and arrangement. Our DFT code then relaxed all but the semiconductor's middle in r²SCAN (PAW, 480 eV). A barrier joins r²SCAN's Fermi level to the bulk's HSE06 band edges through the electrostatic potential in that middle, with spin–orbit coupling in the valence edge. It and the interface energy are means of the cell's two interfaces. The interface energy is against the bulk semiconductor and the strained contact, whose strain energy is the learned potential's, at the chemical potentials given, which are in the middle of any range that is left free, and against the pure element for any added atoms. That with no reservoir has each cell at the potentials that favour it least, of those that the two crystals allow. A relaxation has settled once its forces are under 0.12 eV/Å and the next step promises under 0.03 eV, or once they are under 0.35 eV/Å and two steps have gained under 0.03 eV.", "check_against_measurements": {"summary": "This method failed its comparison with measurements on such contacts. Against 47 published barriers of cleanly laid contacts on III–V crystals, nearly all pure metals and two on an antimony-covered face, it was 0.30 eV off (root mean square), and 0.19 eV too low on average. The difference between two contacts on one crystal was 0.22 eV off, which is worse than the 0.17 eV of predicting none, though the difference between two semiconductors under one metal did beat that. These compounds, the ordered alloys and interface energies are unchecked. So these values are this method's, and aren't known to be a real contact's.", "properties": {}}, "notes": ["every interface is clean and at 0 K; the search lets the outer 3 to 4 Å of each crystal mix, which for a reactive metal can take up most or all of the contact, as that may be only 11 Å thick", "the search is short and can miss the lowest arrangement, and the barriers have no image lowering or band bending", "the k-mesh is shifted to leave out the zone's centre, so states at a band's very edge aren't sampled; a negative barrier means that the Fermi level lies in the band, and its size is rough", "VASP supplied the band edges' small steps from the k-mesh to the true extrema, and the spin–orbit shift"], "caution": "Some of these results are doubtful; see the notes after them.", "electron_barrier_eV": 1.21, "hole_barrier_eV": 1.03, "hse06_band_gap_eV": 2.23, "interface_energy_J_per_m2": 0.71, "interface_energy_with_no_reservoir_J_per_m2": 1.06, "values_are": "means over the cells", "cells_without_a_result": 0, "barrier_standard_error_eV": 0.07, "barrier_standard_error_is": "from the 0.14 eV by which such a contact's cells usually scatter", "chemical_potentials_against_the_elements_eV": {"Ga": -0.53, "P": -0.53, "Nb": -0.3, "Pt": -0.91}, "cells": [{"contact_face": "(100)", "contact_strains_percent": [5.4, -0.6], "area_angstrom2": 84.0, "formula": "Ga52Nb49P53Pt14", "electron_barrier_eV": 1.2, "hole_barrier_eV": 1.04, "interface_energy_J_per_m2": 0.74, "k_mesh": [6, 2, 1], "largest_force_eV_per_angstrom": 0.112, "relaxation_settled": true, "thickest_mixed_layer_angstrom": 1.8, "contact_atoms": 63, "contact_atoms_over_3.6_angstrom_from_the_semiconductors": 36, "structure_from_the_learned_potential": {"lattice_angstrom": [[0.0, 5.45, 0.0], [-15.415, 0.0, 0.0], [-1.162, -0.065, 37.84]], "species": ["Nb", "Nb", "Nb", "P", "Pt", "Nb", "Pt", "Nb", "Nb", "Nb", "Nb", "Nb", "Nb", "Nb", "Nb", "P", "Ga", "P", "Ga", "P", "P", "Ga", "Ga", "P", "Ga", "Ga", "Ga", "P", "P", "P", "Ga", "Ga", "Ga", "Ga", "Ga", "P", "P", "P", "P", "Ga", "P", "Ga", "P", "Ga", "P", "Ga", "P", "Ga", "P", "Ga", "P", "Ga", "P", "Ga", "P", "Ga", "P", "Ga", "P", "Ga", "P", "Ga", "P", "Ga", "P", "Ga", "P", "Ga", "P", "Ga", "P", "Ga", "P", "Ga", "P", "Ga", "P", "Ga", "P", "Ga", "P", "Ga", "P", "Ga", "P", "Ga", "P", "Ga", "P", "Ga", "P", "Ga", "P", "Ga", "P", "P", "P", "P", "P", "Ga", "Ga", "Ga", "Ga", "Ga", "P", "P", "P", "P", "Ga", "Ga", "Ga", "Nb", "Ga", "Ga", "P", "P", "P", "Ga", "Ga", "P", "Nb", "Nb", "Nb", "Nb", "Nb", "Nb", "Pt", "Nb", "Nb", "Pt", "Nb", "Pt", "Nb", "Nb", "Nb", "Nb", "Nb", "Nb", "Nb", "Nb", "Nb", "Pt", "Pt", "Pt", "Nb", "Nb", "Nb", "Pt", "Pt", "Pt", "Nb", "Nb", "Nb", "Nb", "Nb", "Nb", "Nb", "Nb", "Nb", "Nb", "Nb", "Nb", "Nb", "Nb", "Nb", "Pt", "Pt", "Pt"], "cartesian_positions_angstrom": [[-4.15, 4.6, -14.97], [-14.32, 4.648, -15.009], [-9.238, 4.541, -14.997], [-9.123, 1.58, -14.136], [-14.222, 1.881, -13.997], [-1.476, 3.269, -13.89], [-4.097, 1.9, -13.829], [-6.919, 3.222, -13.826], [-1.548, 0.574, -13.812], [-6.73, 0.508, -13.801], [-11.716, 3.371, -13.813], [-11.623, 0.654, -13.783], [-4.162, 4.652, -12.372], [-14.67, 4.662, -12.386], [-9.23, 5.051, -12.324], [-0.136, 1.946, -12.094], [-9.842, 2.506, -11.878], [-1.741, 4.606, -11.743], [-5.62, 2.137, -11.705], [-6.732, 4.54, -11.693], [-12.04, 4.715, -11.718], [-12.933, 2.059, -11.715], [-2.841, 2.235, -11.568], [-9.593, 1.217, -9.801], [-0.08, 5.51, -9.776], [-3.886, 5.347, -9.693], [-7.571, 5.425, -9.59], [-5.739, 1.396, -9.486], [-2.026, 1.41, -9.504], [-13.437, 1.355, -9.529], [-11.564, 5.403, -9.493], [-9.588, 2.637, -7.787], [-13.526, 2.776, -7.677], [-5.748, 2.77, -7.625], [-1.934, 2.795, -7.647], [-0.016, 4.153, -7.765], [-7.715, 4.051, -7.712], [-11.514, 3.993, -7.677], [-3.855, 4.122, -7.671], [-11.548, -0.01, -5.781], [-13.482, 1.358, -5.787], [-7.714, -0.015, -5.777], [-9.625, 1.345, -5.81], [-3.844, 0.03, -5.763], [-5.794, 1.352, -5.758], [0.0, 0.004, -5.79], [-1.913, 1.378, -5.765], [-9.634, 2.725, -3.854], [-11.561, 4.088, -3.854], [-5.781, 2.725, -3.854], [-7.708, 4.088, -3.854], [-1.927, 2.725, -3.854], [-3.854, 4.088, -3.854], [-13.488, 2.725, -3.854], [0.0, 4.088, -3.854], [-7.708, 0.0, -1.927], [-9.634, 1.362, -1.927], [-3.854, 0.0, -1.927], [-5.781, 1.362, -1.927], [0.0, 0.0, -1.927], [-1.927, 1.362, -1.927], [-11.561, 0.0, -1.927], [-13.488, 1.362, -1.927], [-5.781, 2.725, 0.0], [-7.708, 4.088, 0.0], [-1.927, 2.725, 0.0], [-3.854, 4.088, 0.0], [-13.488, 2.725, 0.0], [0.0, 4.088, 0.0], [-9.634, 2.725, 0.0], [-11.561, 4.088, 0.0], [-3.854, 0.0, 1.927], [-5.781, 1.362, 1.927], [0.0, 0.0, 1.927], [-1.927, 1.362, 1.927], [-11.561, 0.0, 1.927], [-13.488, 1.362, 1.927], [-7.708, 0.0, 1.927], [-9.634, 1.362, 1.927], [-1.927, 2.725, 3.854], [-3.854, 4.088, 3.854], [-13.488, 2.725, 3.854], [0.0, 4.088, 3.854], [-9.634, 2.725, 3.854], [-11.561, 4.088, 3.854], [-5.781, 2.725, 3.854], [-7.708, 4.088, 3.854], [-0.004, -0.009, 5.8], [-1.931, 1.362, 5.782], [-11.579, 0.008, 5.769], [-13.497, 1.357, 5.767], [-7.699, 0.008, 5.757], [-9.641, 1.335, 5.753], [-3.852, -0.011, 5.803], [-5.775, 1.358, 5.784], [-7.736, 4.023, 7.638], [-11.572, 4.087, 7.699], [-15.394, 4.093, 7.75], [-3.868, 4.088, 7.769], [-9.668, 2.728, 7.623], [-1.916, 2.766, 7.682], [-13.497, 2.722, 7.677], [-5.776, 2.715, 7.708], [-7.823, 5.388, 9.488], [-1.897, 1.324, 9.503], [-13.394, 1.317, 9.577], [-5.9, 1.266, 9.589], [-9.7, 1.409, 9.59], [-3.837, 5.435, 9.739], [-15.402, 5.307, 9.813], [-11.517, 5.069, 9.858], [-11.641, 2.108, 11.274], [-1.409, 2.187, 11.627], [-6.44, 2.111, 11.719], [-7.725, 4.634, 11.746], [-2.49, 4.605, 11.795], [-13.027, 4.198, 11.754], [-14.278, 1.832, 11.787], [-9.057, 2.164, 11.782], [-3.945, 1.999, 12.167], [-4.964, 4.522, 12.476], [-0.077, 4.513, 12.441], [-10.448, 4.619, 12.431], [-12.921, 0.36, 13.752], [-7.804, 0.511, 13.844], [-2.66, 0.509, 13.888], [-10.401, 1.778, 13.869], [-7.775, 3.259, 13.934], [-2.665, 3.226, 13.992], [-0.139, 1.771, 13.996], [-12.93, 3.087, 13.976], [-5.318, 1.775, 14.054], [-5.222, 4.561, 15.086], [-10.364, 4.53, 15.031], [-0.08, 4.532, 15.099], [-6.534, 1.859, 16.503], [-1.384, 1.842, 16.449], [-11.65, 1.805, 16.369], [-3.939, 1.863, 16.46], [-14.21, 1.799, 16.414], [-9.073, 1.845, 16.398], [-2.669, 4.615, 16.444], [-12.932, 4.578, 16.4], [-7.798, 4.607, 16.407], [-5.247, 4.567, 17.701], [-0.096, 4.553, 17.669], [-10.361, 4.547, 17.642], [-5.236, 1.841, 19.011], [-0.096, 1.843, 18.933], [-10.376, 1.829, 18.917], [-2.674, 0.502, 18.976], [-12.914, 0.483, 18.935], [-7.808, 0.48, 18.976], [-2.678, 3.228, 18.975], [-12.919, 3.213, 18.917], [-7.81, 3.211, 18.961], [-5.221, 4.571, 20.282], [-0.103, 4.578, 20.234], [-10.375, 4.552, 20.195], [-6.515, 1.838, 21.552], [-1.376, 1.867, 21.475], [-11.66, 1.848, 21.51], [-3.951, 1.858, 21.516], [-14.192, 1.85, 21.402], [-9.064, 1.805, 21.458], [-2.658, 4.614, 21.514], [-12.947, 4.584, 21.473], [-7.807, 4.534, 21.49]]}, "structure_relaxed_in_r2scan": {"lattice_angstrom": [[0.0, 5.45, 0.0], [-15.415, 0.0, 0.0], [-1.115, -0.03, 37.876]], "species": ["Nb", "Nb", "Nb", "P", "Pt", "Nb", "Pt", "Nb", "Nb", "Nb", "Nb", "Nb", "Nb", "Nb", "Nb", "P", "Ga", "P", "Ga", "P", "P", "Ga", "Ga", "P", "Ga", "Ga", "Ga", "P", "P", "P", "Ga", "Ga", "Ga", "Ga", "Ga", "P", "P", "P", "P", "Ga", "P", "Ga", "P", "Ga", "P", "Ga", "P", "Ga", "P", "Ga", "P", "Ga", "P", "Ga", "P", "Ga", "P", "Ga", "P", "Ga", "P", "Ga", "P", "Ga", "P", "Ga", "P", "Ga", "P", "Ga", "P", "Ga", "P", "Ga", "P", "Ga", "P", "Ga", "P", "Ga", "P", "Ga", "P", "Ga", "P", "Ga", "P", "Ga", "P", "Ga", "P", "Ga", "P", "Ga", "P", "P", "P", "P", "P", "Ga", "Ga", "Ga", "Ga", "Ga", "P", "P", "P", "P", "Ga", "Ga", "Ga", "Nb", "Ga", "Ga", "P", "P", "P", "Ga", "Ga", "P", "Nb", "Nb", "Nb", "Nb", "Nb", "Nb", "Pt", "Nb", "Nb", "Pt", "Nb", "Pt", "Nb", "Nb", "Nb", "Nb", "Nb", "Nb", "Nb", "Nb", "Nb", "Pt", "Pt", "Pt", "Nb", "Nb", "Nb", "Pt", "Pt", "Pt", "Nb", "Nb", "Nb", "Nb", "Nb", "Nb", "Nb", "Nb", "Nb", "Nb", "Nb", "Nb", "Nb", "Nb", "Nb", "Pt", "Pt", "Pt"], "cartesian_positions_angstrom": [[-4.167, 4.587, -14.978], [-14.351, 4.596, -15.027], [-9.276, 4.485, -15.013], [-9.089, 1.46, -14.103], [-14.234, 1.792, -14.032], [-1.468, 3.213, -13.887], [-4.106, 1.915, -13.82], [-6.942, 3.164, -13.839], [-1.578, 0.493, -13.82], [-6.708, 0.459, -13.778], [-11.814, 3.4, -13.828], [-11.658, 0.672, -13.746], [-4.196, 4.673, -12.372], [-14.717, 4.652, -12.353], [-9.258, 4.981, -12.31], [-0.113, 1.876, -12.092], [-9.985, 2.428, -11.946], [-1.777, 4.532, -11.721], [-5.607, 2.161, -11.694], [-6.792, 4.475, -11.711], [-12.086, 4.733, -11.708], [-12.995, 2.191, -11.665], [-2.826, 2.249, -11.573], [-9.582, 1.259, -9.849], [-0.021, 5.552, -9.779], [-3.882, 5.353, -9.645], [-7.585, 5.413, -9.618], [-5.747, 1.376, -9.509], [-2.034, 1.389, -9.518], [-13.394, 1.397, -9.494], [-11.539, 5.428, -9.502], [-9.588, 2.657, -7.787], [-13.504, 2.807, -7.662], [-5.761, 2.749, -7.639], [-1.92, 2.788, -7.67], [-0.004, 4.165, -7.775], [-7.709, 4.06, -7.716], [-11.498, 4.028, -7.67], [-3.86, 4.092, -7.663], [-11.54, 0.007, -5.776], [-13.48, 1.371, -5.783], [-7.716, -0.014, -5.78], [-9.618, 1.359, -5.809], [-3.842, 0.028, -5.771], [-5.793, 1.35, -5.758], [0.004, 0.008, -5.798], [-1.912, 1.382, -5.774], [-9.634, 2.725, -3.854], [-11.561, 4.088, -3.854], [-5.781, 2.725, -3.854], [-7.708, 4.088, -3.854], [-1.927, 2.725, -3.854], [-3.854, 4.088, -3.854], [-13.488, 2.725, -3.854], [0.0, 4.088, -3.854], [-7.708, 0.0, -1.927], [-9.634, 1.362, -1.927], [-3.854, 0.0, -1.927], [-5.781, 1.362, -1.927], [0.0, 0.0, -1.927], [-1.927, 1.362, -1.927], [-11.561, 0.0, -1.927], [-13.488, 1.362, -1.927], [-5.781, 2.725, 0.0], [-7.708, 4.088, 0.0], [-1.927, 2.725, 0.0], [-3.854, 4.088, 0.0], [-13.488, 2.725, 0.0], [0.0, 4.088, 0.0], [-9.634, 2.725, 0.0], [-11.561, 4.088, 0.0], [-3.854, 0.0, 1.927], [-5.781, 1.362, 1.927], [0.0, 0.0, 1.927], [-1.927, 1.362, 1.927], [-11.561, 0.0, 1.927], [-13.488, 1.362, 1.927], [-7.708, 0.0, 1.927], [-9.634, 1.362, 1.927], [-1.927, 2.725, 3.854], [-3.854, 4.088, 3.854], [-13.488, 2.725, 3.854], [0.0, 4.088, 3.854], [-9.634, 2.725, 3.854], [-11.561, 4.088, 3.854], [-5.781, 2.725, 3.854], [-7.708, 4.088, 3.854], [-0.006, -0.004, 5.807], [-1.933, 1.37, 5.786], [-11.577, 0.012, 5.773], [-13.496, 1.363, 5.77], [-7.704, 0.021, 5.752], [-9.647, 1.347, 5.75], [-3.855, -0.005, 5.806], [-5.775, 1.368, 5.774], [-7.746, 4.041, 7.621], [-11.57, 4.097, 7.703], [-15.399, 4.084, 7.748], [-3.877, 4.107, 7.77], [-9.671, 2.731, 7.634], [-1.937, 2.769, 7.694], [-13.49, 2.725, 7.691], [-5.787, 2.738, 7.691], [-7.829, 5.412, 9.47], [-1.906, 1.33, 9.516], [-13.388, 1.316, 9.575], [-5.924, 1.298, 9.546], [-9.694, 1.422, 9.587], [-3.879, 5.473, 9.743], [-15.406, 5.336, 9.779], [-11.487, 5.126, 9.826], [-11.644, 2.09, 11.32], [-1.394, 2.239, 11.609], [-6.379, 2.196, 11.677], [-7.827, 4.625, 11.733], [-2.477, 4.572, 11.784], [-13.022, 4.168, 11.732], [-14.311, 1.812, 11.781], [-9.044, 2.158, 11.792], [-3.98, 1.901, 12.18], [-4.966, 4.596, 12.439], [-0.042, 4.558, 12.435], [-10.474, 4.624, 12.414], [-12.922, 0.366, 13.747], [-7.792, 0.492, 13.821], [-2.597, 0.454, 13.904], [-10.372, 1.761, 13.93], [-7.72, 3.233, 13.917], [-2.689, 3.183, 13.968], [-0.118, 1.82, 14.033], [-12.902, 3.075, 13.951], [-5.307, 1.648, 14.104], [-5.224, 4.509, 15.086], [-10.326, 4.535, 15.059], [-0.053, 4.557, 15.11], [-6.535, 1.857, 16.521], [-1.371, 1.839, 16.464], [-11.634, 1.818, 16.382], [-3.934, 1.858, 16.456], [-14.202, 1.8, 16.442], [-9.075, 1.856, 16.416], [-2.647, 4.599, 16.456], [-12.913, 4.577, 16.398], [-7.792, 4.617, 16.426], [-5.214, 4.533, 17.714], [-0.077, 4.507, 17.694], [-10.356, 4.544, 17.684], [-5.216, 1.794, 19.021], [-0.099, 1.78, 18.961], [-10.383, 1.817, 18.956], [-2.661, 0.466, 18.99], [-12.898, 0.472, 18.949], [-7.801, 0.451, 19.013], [-2.657, 3.196, 18.995], [-12.941, 3.204, 18.962], [-7.782, 3.183, 18.971], [-5.211, 4.528, 20.285], [-0.107, 4.543, 20.242], [-10.36, 4.488, 20.241], [-6.5, 1.819, 21.567], [-1.368, 1.888, 21.521], [-11.65, 1.829, 21.62], [-3.958, 1.885, 21.549], [-14.192, 1.818, 21.413], [-9.051, 1.818, 21.532], [-2.658, 4.629, 21.527], [-12.942, 4.608, 21.492], [-7.79, 4.538, 21.515]]}}, {"contact_face": "(210)", "contact_strains_percent": [5.4, -0.0], "area_angstrom2": 63.0, "formula": "Ga35Nb35P39Pt13", "electron_barrier_eV": 1.22, "hole_barrier_eV": 1.02, "interface_energy_J_per_m2": 0.72, "rough_electron_barriers_at_the_semiconductors_upper_and_lower_faces_from_the_field_in_its_middle_eV": [1.02, 1.42], "k_mesh": [6, 2, 1], "largest_force_eV_per_angstrom": 0.092, "relaxation_settled": true, "thickest_mixed_layer_angstrom": 0.0, "contact_atoms": 48, "contact_atoms_over_3.6_angstrom_from_the_semiconductors": 30, "structure_from_the_learned_potential": {"lattice_angstrom": [[0.0, 5.45, 0.0], [-11.561, 0.0, 0.0], [0.102, -2.513, 36.905]], "species": ["Nb", "Pt", "Nb", "Pt", "Nb", "Nb", "Nb", "Nb", "Pt", "Nb", "P", "P", "P", "Ga", "P", "Ga", "P", "P", "P", "Ga", "Ga", "Ga", "Ga", "Ga", "Ga", "P", "P", "P", "Ga", "P", "Ga", "P", "Ga", "P", "Ga", "P", "Ga", "P", "Ga", "P", "Ga", "P", "Ga", "P", "Ga", "P", "Ga", "P", "Ga", "P", "Ga", "P", "Ga", "P", "Ga", "P", "Ga", "P", "Ga", "P", "Ga", "P", "Ga", "P", "Ga", "P", "Ga", "P", "Ga", "P", "P", "P", "P", "Ga", "Ga", "Ga", "Ga", "Ga", "P", "Ga", "P", "P", "P", "P", "Pt", "Nb", "Nb", "Nb", "Nb", "Pt", "Nb", "Pt", "Nb", "Nb", "Pt", "Nb", "Nb", "Nb", "Nb", "Pt", "Nb", "Nb", "Nb", "Pt", "Nb", "Nb", "Nb", "Pt", "Nb", "Nb", "Nb", "Pt", "Nb", "Nb", "Nb", "Pt", "Nb", "Nb", "Nb", "Pt", "Nb", "Nb"], "cartesian_positions_angstrom": [[-3.007, 1.219, -15.257], [-7.783, 1.2, -14.808], [-0.666, 1.252, -14.05], [-11.018, 4.048, -13.65], [-5.427, 5.354, -13.667], [-5.358, 2.631, -13.534], [-2.422, 3.833, -13.356], [-8.17, 3.825, -13.252], [-3.212, 1.114, -12.617], [-9.832, 1.304, -12.525], [-7.316, 1.244, -12.533], [-0.751, 5.163, -11.96], [-4.14, 4.415, -11.677], [-0.97, 2.416, -11.58], [-9.995, 3.573, -11.509], [-6.432, 3.497, -11.043], [-9.52, 1.161, -9.839], [-5.841, 1.56, -9.588], [-1.847, 1.471, -9.571], [-3.896, 5.668, -9.62], [-11.537, 5.436, -9.607], [-7.549, 5.324, -9.604], [-9.591, 2.632, -7.878], [-1.956, 2.803, -7.658], [-5.779, 2.754, -7.599], [-3.872, 4.175, -7.722], [-11.524, 4.018, -7.753], [-7.713, 4.056, -7.634], [0.028, -0.017, -5.813], [-1.914, 1.365, -5.785], [-7.739, 0.008, -5.76], [-9.642, 1.38, -5.833], [-3.846, 0.022, -5.76], [-5.781, 1.346, -5.738], [-9.634, 2.725, -3.854], [0.0, 4.088, -3.854], [-5.781, 2.725, -3.854], [-7.708, 4.088, -3.854], [-1.927, 2.725, -3.854], [-3.854, 4.088, -3.854], [-7.708, 0.0, -1.927], [-9.634, 1.362, -1.927], [-3.854, 0.0, -1.927], [-5.781, 1.362, -1.927], [0.0, 0.0, -1.927], [-1.927, 1.362, -1.927], [-5.781, 2.725, 0.0], [-7.708, 4.088, 0.0], [-1.927, 2.725, 0.0], [-3.854, 4.088, 0.0], [-9.634, 2.725, 0.0], [0.0, 4.088, 0.0], [-3.854, 0.0, 1.927], [-5.781, 1.362, 1.927], [0.0, 0.0, 1.927], [-1.927, 1.362, 1.927], [-7.708, 0.0, 1.927], [-9.634, 1.362, 1.927], [-1.927, 2.725, 3.854], [-3.854, 4.088, 3.854], [-9.634, 2.725, 3.854], [0.0, 4.088, 3.854], [-5.781, 2.725, 3.854], [-7.708, 4.088, 3.854], [0.012, 0.007, 5.772], [-1.929, 1.354, 5.752], [-7.716, -0.011, 5.766], [-9.625, 1.366, 5.819], [-3.868, 0.012, 5.749], [-5.8, 1.36, 5.816], [-3.881, 4.082, 7.652], [-11.54, 4.1, 7.694], [-7.721, 4.034, 7.692], [-1.91, 2.789, 7.617], [-5.761, 2.699, 7.774], [-9.687, 2.69, 7.797], [-3.77, 5.518, 9.486], [-7.802, 5.474, 9.471], [-1.872, 1.397, 9.448], [-0.073, 5.338, 9.718], [-5.819, 1.427, 9.887], [-9.74, 1.41, 9.846], [-3.222, 3.877, 11.165], [-7.414, 4.06, 11.395], [-0.808, 4.193, 11.792], [-7.944, 1.466, 11.835], [-2.27, 1.577, 11.927], [-5.208, 5.446, 12.074], [-5.265, 2.72, 12.095], [-10.891, 1.458, 12.082], [-9.84, 4.044, 12.482], [-2.99, 4.246, 13.461], [-7.534, 4.19, 13.858], [-9.198, 1.438, 14.226], [-6.364, 1.421, 14.351], [-0.57, 5.527, 14.251], [-3.472, 1.445, 14.314], [-0.584, 2.757, 14.294], [-5.25, 4.158, 14.979], [-9.869, 4.164, 15.394], [-2.911, 4.128, 16.126], [-10.412, 1.432, 16.508], [-7.586, 5.528, 16.61], [-1.743, 1.416, 16.558], [-7.588, 2.783, 16.599], [-4.658, 1.428, 16.608], [-0.581, 4.17, 17.123], [-5.251, 4.151, 17.755], [-9.858, 4.161, 18.278], [-5.822, 1.435, 18.89], [-2.913, 5.519, 18.855], [-8.732, 1.431, 18.869], [-2.914, 2.791, 18.862], [-0.047, 1.433, 18.869], [-7.55, 4.159, 19.378], [-0.596, 4.137, 19.976], [-5.227, 4.184, 20.57], [-1.228, 1.404, 21.119], [-9.893, 5.54, 21.164], [-4.069, 1.427, 21.123], [-9.874, 2.814, 21.135], [-7.027, 1.396, 21.165]]}, "structure_relaxed_in_r2scan": {"lattice_angstrom": [[0.0, 5.45, 0.0], [-11.561, 0.0, 0.0], [0.095, -2.637, 36.951]], "species": ["Nb", "Pt", "Nb", "Pt", "Nb", "Nb", "Nb", "Nb", "Pt", "Nb", "P", "P", "P", "Ga", "P", "Ga", "P", "P", "P", "Ga", "Ga", "Ga", "Ga", "Ga", "Ga", "P", "P", "P", "Ga", "P", "Ga", "P", "Ga", "P", "Ga", "P", "Ga", "P", "Ga", "P", "Ga", "P", "Ga", "P", "Ga", "P", "Ga", "P", "Ga", "P", "Ga", "P", "Ga", "P", "Ga", "P", "Ga", "P", "Ga", "P", "Ga", "P", "Ga", "P", "Ga", "P", "Ga", "P", "Ga", "P", "P", "P", "P", "Ga", "Ga", "Ga", "Ga", "Ga", "P", "Ga", "P", "P", "P", "P", "Pt", "Nb", "Nb", "Nb", "Nb", "Pt", "Nb", "Pt", "Nb", "Nb", "Pt", "Nb", "Nb", "Nb", "Nb", "Pt", "Nb", "Nb", "Nb", "Pt", "Nb", "Nb", "Nb", "Pt", "Nb", "Nb", "Nb", "Pt", "Nb", "Nb", "Nb", "Pt", "Nb", "Nb", "Nb", "Pt", "Nb", "Nb"], "cartesian_positions_angstrom": [[-2.98, 1.282, -15.27], [-7.749, 1.463, -14.832], [-0.648, 1.353, -14.085], [-10.982, 4.067, -13.678], [-5.413, 5.452, -13.677], [-5.336, 2.724, -13.491], [-2.38, 4.016, -13.382], [-8.137, 4.051, -13.224], [-3.149, 1.226, -12.677], [-9.828, 1.374, -12.538], [-7.336, 1.176, -12.575], [-0.661, 5.286, -11.983], [-4.178, 4.347, -11.706], [-1.078, 2.543, -11.554], [-9.981, 3.601, -11.501], [-6.422, 3.402, -11.016], [-9.515, 1.152, -9.84], [-5.874, 1.502, -9.578], [-1.868, 1.472, -9.562], [-3.912, 5.631, -9.661], [-11.546, 5.468, -9.611], [-7.578, 5.252, -9.62], [-9.6, 2.621, -7.885], [-1.968, 2.808, -7.656], [-5.781, 2.732, -7.6], [-3.888, 4.174, -7.732], [-11.534, 4.024, -7.759], [-7.718, 4.033, -7.622], [0.022, -0.019, -5.821], [-1.922, 1.366, -5.782], [-7.743, 0.006, -5.764], [-9.645, 1.377, -5.832], [-3.849, 0.017, -5.767], [-5.783, 1.339, -5.729], [-9.634, 2.725, -3.854], [0.0, 4.088, -3.854], [-5.781, 2.725, -3.854], [-7.708, 4.088, -3.854], [-1.927, 2.725, -3.854], [-3.854, 4.088, -3.854], [-7.708, 0.0, -1.927], [-9.634, 1.362, -1.927], [-3.854, 0.0, -1.927], [-5.781, 1.362, -1.927], [0.0, 0.0, -1.927], [-1.927, 1.362, -1.927], [-5.781, 2.725, 0.0], [-7.708, 4.088, 0.0], [-1.927, 2.725, 0.0], [-3.854, 4.088, 0.0], [-9.634, 2.725, 0.0], [0.0, 4.088, 0.0], [-3.854, 0.0, 1.927], [-5.781, 1.362, 1.927], [0.0, 0.0, 1.927], [-1.927, 1.362, 1.927], [-7.708, 0.0, 1.927], [-9.634, 1.362, 1.927], [-1.927, 2.725, 3.854], [-3.854, 4.088, 3.854], [-9.634, 2.725, 3.854], [0.0, 4.088, 3.854], [-5.781, 2.725, 3.854], [-7.708, 4.088, 3.854], [0.007, 0.013, 5.781], [-1.933, 1.37, 5.771], [-7.717, -0.001, 5.759], [-9.632, 1.372, 5.811], [-3.872, 0.017, 5.756], [-5.796, 1.368, 5.819], [-3.893, 4.099, 7.674], [-11.546, 4.112, 7.707], [-7.72, 4.032, 7.659], [-1.92, 2.806, 7.646], [-5.77, 2.695, 7.792], [-9.689, 2.696, 7.787], [-3.796, 5.523, 9.534], [-7.828, 5.462, 9.446], [-1.866, 1.384, 9.454], [-0.03, 5.361, 9.725], [-5.87, 1.452, 9.912], [-9.717, 1.419, 9.797], [-3.173, 3.836, 11.153], [-7.448, 4.115, 11.379], [-0.811, 4.217, 11.783], [-7.955, 1.548, 11.769], [-2.315, 1.494, 11.947], [-5.168, 5.477, 12.078], [-5.282, 2.764, 12.082], [-10.832, 1.425, 12.155], [-9.811, 4.099, 12.545], [-2.952, 4.233, 13.47], [-7.489, 4.193, 13.846], [-9.136, 1.422, 14.266], [-6.3, 1.409, 14.349], [-0.544, 5.521, 14.261], [-3.441, 1.453, 14.314], [-0.569, 2.764, 14.27], [-5.229, 4.137, 14.993], [-9.834, 4.14, 15.397], [-2.881, 4.149, 16.138], [-10.388, 1.435, 16.537], [-7.551, 5.521, 16.61], [-1.712, 1.416, 16.598], [-7.539, 2.782, 16.604], [-4.613, 1.402, 16.624], [-0.549, 4.167, 17.122], [-5.229, 4.143, 17.772], [-9.836, 4.141, 18.318], [-5.785, 1.428, 18.91], [-2.896, 5.503, 18.895], [-8.663, 1.419, 18.881], [-2.913, 2.772, 18.875], [0.021, 1.441, 18.878], [-7.537, 4.149, 19.4], [-0.609, 4.153, 19.98], [-5.226, 4.155, 20.602], [-1.19, 1.436, 21.14], [-9.874, 5.529, 21.174], [-4.051, 1.382, 21.164], [-9.83, 2.812, 21.192], [-6.995, 1.414, 21.213]]}}, {"contact_face": "(100)", "contact_strains_percent": [5.4, -0.6], "area_angstrom2": 84.0, "formula": "Ga51Nb49P53Pt15", "electron_barrier_eV": 1.32, "hole_barrier_eV": 0.91, "interface_energy_J_per_m2": 0.81, "rough_electron_barriers_at_the_semiconductors_upper_and_lower_faces_from_the_field_in_its_middle_eV": [1.42, 1.22], "k_mesh": [4, 4, 1], "largest_force_eV_per_angstrom": 0.092, "relaxation_settled": true, "thickest_mixed_layer_angstrom": 1.0, "contact_atoms": 64, "contact_atoms_over_3.6_angstrom_from_the_semiconductors": 36, "structure_from_the_learned_potential": {"lattice_angstrom": [[-7.707, 0.0, 0.0], [-3.854, -10.9, 0.0], [-1.157, 3.317, 37.913]], "species": ["Nb", "Nb", "Nb", "Nb", "Pt", "Nb", "Pt", "Pt", "Nb", "Nb", "Nb", "Nb", "P", "Nb", "Nb", "P", "P", "Ga", "Ga", "P", "Nb", "P", "Ga", "Nb", "P", "P", "Ga", "P", "Ga", "Ga", "Ga", "Ga", "Ga", "Ga", "Ga", "P", "P", "P", "P", "Ga", "P", "Ga", "P", "Ga", "P", "Ga", "P", "Ga", "P", "Ga", "P", "Ga", "P", "Ga", "P", "Ga", "P", "Ga", "P", "Ga", "P", "Ga", "P", "Ga", "P", "Ga", "P", "Ga", "P", "Ga", "P", "Ga", "P", "Ga", "P", "Ga", "P", "Ga", "P", "Ga", "P", "Ga", "P", "Ga", "P", "Ga", "P", "Ga", "P", "Ga", "P", "Ga", "P", "Ga", "P", "P", "P", "P", "P", "Ga", "Ga", "Ga", "Ga", "Ga", "Ga", "Ga", "Ga", "P", "P", "P", "P", "P", "P", "Ga", "Ga", "Ga", "Ga", "P", "Nb", "Nb", "Nb", "P", "P", "Nb", "Nb", "Nb", "Nb", "Pt", "Pt", "Pt", "Nb", "Nb", "Nb", "Nb", "Nb", "Pt", "Pt", "Pt", "Nb", "Nb", "Nb", "Nb", "Nb", "Nb", "Nb", "Nb", "Nb", "Pt", "Pt", "Pt", "Nb", "Nb", "Nb", "Nb", "Nb", "Nb", "Nb", "Nb", "Nb", "Pt", "Pt", "Pt", "Nb", "Nb", "Nb", "Nb", "Nb", "Nb"], "cartesian_positions_angstrom": [[-8.714, -8.1, -14.926], [-4.839, -4.527, -14.886], [-0.972, -0.941, -14.732], [-5.754, 0.127, -13.934], [-6.691, -9.916, -13.868], [-5.722, -7.161, -13.795], [-2.857, -6.243, -13.74], [-6.561, -2.814, -13.752], [-3.873, -1.724, -13.78], [-7.726, -5.41, -13.707], [-3.868, -9.053, -13.713], [-1.998, -3.567, -13.661], [-7.551, -0.432, -12.41], [-8.914, -8.119, -12.122], [-5.031, -4.842, -11.968], [-8.08, -10.516, -12.036], [-3.72, -7.338, -11.822], [-5.933, -8.801, -11.657], [-7.938, -3.139, -11.63], [-6.951, -6.552, -11.58], [-2.115, -0.907, -11.649], [-3.384, -2.956, -11.572], [-9.449, -5.396, -11.42], [-5.549, -1.726, -11.331], [-6.272, -3.772, -9.879], [-9.458, -9.316, -9.734], [-3.908, -5.736, -9.776], [-5.64, -9.727, -9.571], [-7.384, -0.037, -9.648], [-3.881, -0.014, -9.447], [-8.475, -4.71, -9.156], [-1.762, -2.875, -7.764], [-5.796, -2.715, -7.723], [-5.842, -8.094, -7.737], [-9.59, -8.133, -7.72], [-7.762, -6.653, -7.81], [-3.847, -6.81, -7.724], [-7.667, -1.316, -7.661], [-3.764, -1.528, -7.682], [-7.708, -5.474, -5.764], [-9.604, -9.525, -5.805], [-3.854, -5.412, -5.768], [-5.802, -9.507, -5.817], [-3.84, -0.045, -5.799], [-5.796, -4.096, -5.803], [0.012, 0.045, -5.764], [-1.907, -4.094, -5.741], [-5.781, -2.725, -3.854], [-7.708, -6.812, -3.854], [-1.927, -2.725, -3.854], [-3.854, -6.812, -3.854], [-5.781, -8.175, -3.854], [-3.854, -1.362, -3.854], [-9.634, -8.175, -3.854], [-7.708, -1.362, -3.854], [-3.854, 0.0, -1.927], [-5.781, -4.088, -1.927], [0.0, 0.0, -1.927], [-1.927, -4.088, -1.927], [-3.854, -5.45, -1.927], [-5.781, -9.538, -1.927], [-7.708, -5.45, -1.927], [-9.634, -9.538, -1.927], [-5.781, -8.175, 0.0], [-3.854, -1.362, 0.0], [-9.634, -8.175, 0.0], [-7.708, -1.362, 0.0], [-1.927, -2.725, 0.0], [-3.854, -6.812, 0.0], [-5.781, -2.725, 0.0], [-7.708, -6.812, 0.0], [-3.854, -5.45, 1.927], [-5.781, -9.538, 1.927], [-7.708, -5.45, 1.927], [-9.634, -9.538, 1.927], [-7.708, 0.0, 1.927], [-1.927, -4.088, 1.927], [-3.854, 0.0, 1.927], [-5.781, -4.088, 1.927], [-1.927, -2.725, 3.854], [-3.854, -6.812, 3.854], [-5.781, -2.725, 3.854], [-7.708, -6.812, 3.854], [-9.634, -8.175, 3.854], [-7.708, -1.362, 3.854], [-5.781, -8.175, 3.854], [-3.854, -1.362, 3.854], [-7.721, -0.024, 5.811], [-1.931, -4.075, 5.792], [-3.838, -0.002, 5.761], [-5.791, -4.071, 5.792], [-7.72, -5.431, 5.764], [-9.634, -9.57, 5.774], [-3.856, -5.436, 5.769], [-5.78, -9.542, 5.772], [-3.858, -6.867, 7.643], [-3.82, -1.371, 7.667], [-7.724, -6.801, 7.668], [-7.735, -1.367, 7.782], [-5.764, -2.663, 7.706], [-9.627, -8.166, 7.666], [-5.818, -8.158, 7.683], [-1.929, -2.779, 7.778], [-3.808, -5.478, 9.502], [-3.822, -0.013, 9.565], [-0.119, 0.114, 9.63], [-7.703, -5.473, 9.597], [-5.737, -4.131, 9.527], [-9.638, -9.583, 9.58], [-5.864, -9.398, 9.656], [-1.926, -4.116, 9.732], [-3.886, -1.361, 11.532], [-4.31, -6.627, 11.596], [-6.859, -6.271, 11.766], [-5.254, -3.622, 11.8], [-9.816, -9.012, 11.816], [-1.087, -0.609, 11.943], [-7.623, -2.676, 12.018], [-5.085, -8.844, 12.076], [-2.264, -3.226, 12.154], [-5.999, -0.991, 12.836], [-9.692, -5.605, 12.849], [-7.276, -8.666, 12.876], [-3.107, -0.289, 13.839], [-5.006, -5.671, 13.849], [-3.137, -7.488, 13.915], [-7.0, -3.946, 14.077], [-7.888, -6.614, 14.106], [-4.073, -10.296, 14.187], [-4.198, -2.967, 14.226], [-1.1, -2.021, 14.335], [-9.048, -9.441, 14.294], [-5.944, -8.396, 15.126], [-2.146, -4.749, 15.162], [-5.96, -1.196, 15.382], [-7.863, -10.272, 16.601], [-4.068, -6.61, 16.482], [-7.885, -3.044, 16.704], [-1.264, -0.198, 16.64], [-8.928, -7.507, 16.569], [-5.014, -3.948, 16.617], [-10.878, -9.31, 16.635], [-6.926, -5.742, 16.537], [-3.105, -2.084, 16.602], [-5.998, -1.169, 17.908], [-6.004, -8.417, 17.832], [-2.149, -4.816, 17.844], [-4.074, -10.262, 19.16], [-7.911, -6.598, 19.077], [-4.068, -2.98, 19.152], [-3.105, -7.524, 19.094], [-6.942, -3.901, 19.171], [-3.089, -0.25, 19.16], [-8.888, -9.35, 19.103], [-5.046, -5.723, 19.078], [-1.19, -2.078, 19.146], [-6.002, -1.17, 20.469], [-6.0, -8.443, 20.422], [-2.146, -4.807, 20.405], [-7.929, -10.274, 21.671], [-4.125, -6.611, 21.586], [-7.937, -2.966, 21.68], [-1.241, -0.206, 21.705], [-8.869, -7.521, 21.582], [-5.019, -3.889, 21.691], [-10.813, -9.347, 21.644], [-6.925, -5.72, 21.64], [-3.081, -2.082, 21.684]]}, "structure_relaxed_in_r2scan": {"lattice_angstrom": [[-7.707, 0.0, 0.0], [-3.854, -10.9, 0.0], [-1.153, 3.394, 37.987]], "species": ["Nb", "Nb", "Nb", "Nb", "Pt", "Nb", "Pt", "Pt", "Nb", "Nb", "Nb", "Nb", "P", "Nb", "Nb", "P", "P", "Ga", "Ga", "P", "Nb", "P", "Ga", "Nb", "P", "P", "Ga", "P", "Ga", "Ga", "Ga", "Ga", "Ga", "Ga", "Ga", "P", "P", "P", "P", "Ga", "P", "Ga", "P", "Ga", "P", "Ga", "P", "Ga", "P", "Ga", "P", "Ga", "P", "Ga", "P", "Ga", "P", "Ga", "P", "Ga", "P", "Ga", "P", "Ga", "P", "Ga", "P", "Ga", "P", "Ga", "P", "Ga", "P", "Ga", "P", "Ga", "P", "Ga", "P", "Ga", "P", "Ga", "P", "Ga", "P", "Ga", "P", "Ga", "P", "Ga", "P", "Ga", "P", "Ga", "P", "P", "P", "P", "P", "Ga", "Ga", "Ga", "Ga", "Ga", "Ga", "Ga", "Ga", "P", "P", "P", "P", "P", "P", "Ga", "Ga", "Ga", "Ga", "P", "Nb", "Nb", "Nb", "P", "P", "Nb", "Nb", "Nb", "Nb", "Pt", "Pt", "Pt", "Nb", "Nb", "Nb", "Nb", "Nb", "Pt", "Pt", "Pt", "Nb", "Nb", "Nb", "Nb", "Nb", "Nb", "Nb", "Nb", "Nb", "Pt", "Pt", "Pt", "Nb", "Nb", "Nb", "Nb", "Nb", "Nb", "Nb", "Nb", "Nb", "Pt", "Pt", "Pt", "Nb", "Nb", "Nb", "Nb", "Nb", "Nb"], "cartesian_positions_angstrom": [[-8.75, -8.2, -14.965], [-4.834, -4.593, -14.939], [-0.99, -0.993, -14.735], [-5.786, 0.044, -13.904], [-6.757, -10.01, -13.899], [-5.756, -7.234, -13.786], [-2.827, -6.311, -13.794], [-6.575, -2.92, -13.821], [-3.917, -1.799, -13.746], [-7.735, -5.468, -13.715], [-3.842, -9.061, -13.689], [-2.025, -3.618, -13.662], [-7.602, -0.359, -12.376], [-8.897, -8.169, -12.121], [-5.098, -4.944, -11.962], [-8.099, -10.621, -11.99], [-3.702, -7.332, -11.811], [-5.936, -8.9, -11.681], [-7.942, -3.299, -11.674], [-6.962, -6.634, -11.568], [-2.121, -1.018, -11.699], [-3.457, -3.032, -11.572], [-9.473, -5.464, -11.457], [-5.675, -1.831, -11.414], [-6.282, -3.829, -9.892], [-9.468, -9.315, -9.714], [-3.814, -5.716, -9.774], [-5.637, -9.755, -9.567], [-7.388, -0.065, -9.677], [-3.888, 0.012, -9.421], [-8.523, -4.745, -9.17], [-1.774, -2.884, -7.783], [-5.808, -2.745, -7.738], [-5.842, -8.103, -7.766], [-9.607, -8.122, -7.7], [-7.773, -6.656, -7.796], [-3.862, -6.807, -7.714], [-7.663, -1.328, -7.678], [-3.776, -1.542, -7.698], [-7.712, -5.47, -5.763], [-9.606, -9.537, -5.803], [-3.851, -5.417, -5.77], [-5.805, -9.504, -5.825], [-3.835, -0.051, -5.807], [-5.793, -4.098, -5.796], [0.002, 0.038, -5.776], [-1.91, -4.084, -5.742], [-5.781, -2.725, -3.854], [-7.708, -6.812, -3.854], [-1.927, -2.725, -3.854], [-3.854, -6.812, -3.854], [-5.781, -8.175, -3.854], [-3.854, -1.362, -3.854], [-9.634, -8.175, -3.854], [-7.708, -1.362, -3.854], [-3.854, 0.0, -1.927], [-5.781, -4.088, -1.927], [0.0, 0.0, -1.927], [-1.927, -4.088, -1.927], [-3.854, -5.45, -1.927], [-5.781, -9.538, -1.927], [-7.708, -5.45, -1.927], [-9.634, -9.538, -1.927], [-5.781, -8.175, 0.0], [-3.854, -1.362, 0.0], [-9.634, -8.175, 0.0], [-7.708, -1.362, 0.0], [-1.927, -2.725, 0.0], [-3.854, -6.812, 0.0], [-5.781, -2.725, 0.0], [-7.708, -6.812, 0.0], [-3.854, -5.45, 1.927], [-5.781, -9.538, 1.927], [-7.708, -5.45, 1.927], [-9.634, -9.538, 1.927], [-7.708, 0.0, 1.927], [-1.927, -4.088, 1.927], [-3.854, 0.0, 1.927], [-5.781, -4.088, 1.927], [-1.927, -2.725, 3.854], [-3.854, -6.812, 3.854], [-5.781, -2.725, 3.854], [-7.708, -6.812, 3.854], [-9.634, -8.175, 3.854], [-7.708, -1.362, 3.854], [-5.781, -8.175, 3.854], [-3.854, -1.362, 3.854], [-7.716, -0.019, 5.813], [-1.93, -4.073, 5.79], [-3.834, 0.0, 5.765], [-5.785, -4.066, 5.798], [-7.717, -5.427, 5.768], [-9.628, -9.563, 5.78], [-3.854, -5.434, 5.772], [-5.776, -9.537, 5.776], [-3.842, -6.866, 7.648], [-3.81, -1.365, 7.675], [-7.715, -6.778, 7.686], [-7.73, -1.384, 7.776], [-5.747, -2.67, 7.728], [-9.608, -8.165, 7.678], [-5.813, -8.139, 7.676], [-1.928, -2.789, 7.784], [-3.805, -5.501, 9.528], [-3.8, -0.014, 9.582], [-0.131, 0.138, 9.581], [-7.673, -5.466, 9.642], [-5.703, -4.122, 9.558], [-9.623, -9.572, 9.603], [-5.859, -9.377, 9.644], [-1.92, -4.124, 9.739], [-3.865, -1.353, 11.561], [-4.314, -6.682, 11.603], [-6.859, -6.257, 11.81], [-5.2, -3.536, 11.815], [-9.826, -9.024, 11.839], [-1.126, -0.646, 11.888], [-7.601, -2.653, 11.982], [-5.089, -8.906, 12.118], [-2.233, -3.264, 12.185], [-6.016, -0.986, 12.868], [-9.669, -5.614, 12.884], [-7.271, -8.606, 12.924], [-3.127, -0.264, 13.853], [-4.985, -5.629, 13.842], [-3.157, -7.474, 13.914], [-6.958, -3.874, 14.083], [-7.841, -6.585, 14.184], [-4.077, -10.264, 14.249], [-4.18, -2.93, 14.282], [-1.11, -1.976, 14.335], [-9.062, -9.455, 14.306], [-5.927, -8.4, 15.182], [-2.159, -4.771, 15.215], [-5.982, -1.174, 15.426], [-7.852, -10.267, 16.652], [-4.083, -6.621, 16.515], [-7.896, -3.052, 16.715], [-1.257, -0.224, 16.67], [-8.953, -7.483, 16.621], [-5.041, -3.939, 16.636], [-10.879, -9.32, 16.661], [-6.948, -5.724, 16.601], [-3.132, -2.069, 16.637], [-5.994, -1.158, 17.951], [-5.987, -8.413, 17.861], [-2.16, -4.804, 17.882], [-4.095, -10.225, 19.207], [-7.896, -6.625, 19.159], [-4.067, -2.993, 19.194], [-3.085, -7.486, 19.165], [-6.955, -3.902, 19.219], [-3.091, -0.238, 19.225], [-8.896, -9.357, 19.135], [-5.044, -5.717, 19.129], [-1.163, -2.068, 19.167], [-6.019, -1.163, 20.496], [-6.016, -8.435, 20.476], [-2.121, -4.806, 20.439], [-7.976, -10.266, 21.722], [-4.127, -6.578, 21.646], [-7.975, -2.958, 21.733], [-1.268, -0.199, 21.751], [-8.845, -7.544, 21.666], [-5.04, -3.879, 21.768], [-10.824, -9.356, 21.719], [-6.921, -5.718, 21.723], [-3.074, -2.067, 21.719]]}}, {"contact_face": "(110)", "contact_strains_percent": [5.4, 5.4], "area_angstrom2": 42.0, "formula": "Ga25Nb20P29Pt6", "electron_barrier_eV": 1.09, "hole_barrier_eV": 1.15, "interface_energy_J_per_m2": 0.57, "rough_electron_barriers_at_the_semiconductors_upper_and_lower_faces_from_the_field_in_its_middle_eV": [1.14, 1.03], "k_mesh": [6, 4, 1], "largest_force_eV_per_angstrom": 0.073, "relaxation_settled": true, "thickest_mixed_layer_angstrom": 2.0, "contact_atoms": 26, "contact_atoms_over_3.6_angstrom_from_the_semiconductors": 11, "structure_from_the_learned_potential": {"lattice_angstrom": [[0.0, 5.45, 0.0], [-7.707, 0.0, 0.0], [-2.709, 0.15, 36.922]], "species": ["Pt", "Pt", "P", "Nb", "Nb", "Nb", "P", "Nb", "P", "P", "Ga", "P", "Ga", "P", "Ga", "Ga", "P", "Ga", "Ga", "P", "P", "Ga", "P", "Ga", "P", "Ga", "P", "Ga", "P", "Ga", "P", "Ga", "P", "Ga", "P", "Ga", "P", "Ga", "P", "Ga", "P", "Ga", "P", "Ga", "P", "Ga", "P", "Ga", "P", "P", "P", "Ga", "Ga", "Ga", "P", "Ga", "P", "P", "Ga", "P", "Nb", "Nb", "Nb", "Nb", "Pt", "Pt", "Nb", "Nb", "Nb", "Nb", "Nb", "Nb", "Pt", "Pt", "Nb", "Nb", "Nb", "Nb", "Nb", "Nb"], "cartesian_positions_angstrom": [[-1.454, 4.222, -16.132], [-5.662, 1.609, -16.022], [-3.842, 4.097, -15.489], [-3.063, 1.246, -15.147], [-7.525, 2.715, -14.205], [-7.497, 5.472, -14.129], [-5.376, 1.248, -13.64], [-2.281, 4.28, -13.452], [-1.716, 1.376, -13.124], [-0.031, 4.186, -11.844], [-5.723, 2.707, -11.753], [-3.884, 4.157, -11.545], [-1.993, 2.748, -11.204], [-5.778, 1.403, -9.733], [-7.634, 5.422, -9.722], [-3.876, 5.457, -9.611], [-1.882, 1.29, -9.478], [-5.782, 2.709, -7.742], [-1.911, 2.744, -7.627], [-7.687, 4.091, -7.752], [-3.861, 4.083, -7.693], [-3.863, 0.002, -5.768], [-5.78, 1.368, -5.802], [0.016, -0.003, -5.788], [-1.92, 1.348, -5.752], [-1.927, 2.725, -3.854], [-3.854, 4.088, -3.854], [-5.781, 2.725, -3.854], [0.0, 4.088, -3.854], [0.0, 0.0, -1.927], [-1.927, 1.362, -1.927], [-3.854, 0.0, -1.927], [-5.781, 1.362, -1.927], [-5.781, 2.725, 0.0], [0.0, 4.088, 0.0], [-1.927, 2.725, 0.0], [-3.854, 4.088, 0.0], [-3.854, 0.0, 1.927], [-5.781, 1.362, 1.927], [0.0, 0.0, 1.927], [-1.927, 1.362, 1.927], [-1.927, 2.725, 3.854], [-3.854, 4.088, 3.854], [-5.781, 2.725, 3.854], [0.0, 4.088, 3.854], [0.003, 0.023, 5.723], [-1.944, 1.366, 5.801], [-3.863, -0.014, 5.792], [-5.769, 1.362, 5.81], [-7.681, 4.046, 7.574], [-3.883, 4.108, 7.774], [-1.953, 2.773, 7.716], [-5.762, 2.699, 7.765], [-7.711, 5.567, 9.3], [-1.956, 1.366, 9.598], [-3.884, 5.459, 9.72], [-5.796, 1.454, 9.871], [-0.189, 4.113, 11.098], [-0.976, 1.846, 11.711], [-3.849, 4.129, 11.792], [-6.069, 2.829, 12.196], [-6.203, 5.575, 12.23], [-3.366, 1.69, 13.042], [-1.586, 4.33, 13.096], [-0.357, 1.51, 14.097], [-4.406, 4.425, 14.107], [-5.225, 1.617, 14.841], [-7.242, 4.278, 14.864], [-2.381, 5.682, 15.686], [-2.394, 2.943, 15.631], [-7.189, 1.602, 16.618], [-5.28, 4.294, 16.629], [-4.303, 1.577, 17.469], [-0.459, 4.3, 17.488], [-1.445, 1.581, 18.357], [-3.257, 4.306, 18.286], [-6.244, 5.659, 19.199], [-6.226, 2.929, 19.195], [-3.457, 1.602, 20.078], [-1.396, 4.371, 20.213]]}, "structure_relaxed_in_r2scan": {"lattice_angstrom": [[0.0, 5.45, 0.0], [-7.707, 0.0, 0.0], [-2.75, 0.221, 36.972]], "species": ["Pt", "Pt", "P", "Nb", "Nb", "Nb", "P", "Nb", "P", "P", "Ga", "P", "Ga", "P", "Ga", "Ga", "P", "Ga", "Ga", "P", "P", "Ga", "P", "Ga", "P", "Ga", "P", "Ga", "P", "Ga", "P", "Ga", "P", "Ga", "P", "Ga", "P", "Ga", "P", "Ga", "P", "Ga", "P", "Ga", "P", "Ga", "P", "Ga", "P", "P", "P", "Ga", "Ga", "Ga", "P", "Ga", "P", "P", "Ga", "P", "Nb", "Nb", "Nb", "Nb", "Pt", "Pt", "Nb", "Nb", "Nb", "Nb", "Nb", "Nb", "Pt", "Pt", "Nb", "Nb", "Nb", "Nb", "Nb", "Nb"], "cartesian_positions_angstrom": [[-1.383, 4.165, -16.13], [-5.689, 1.558, -16.056], [-3.796, 4.051, -15.459], [-3.08, 1.184, -15.144], [-7.474, 2.726, -14.219], [-7.546, 5.447, -14.124], [-5.384, 1.214, -13.65], [-2.235, 4.253, -13.458], [-1.711, 1.467, -13.146], [-0.049, 4.17, -11.836], [-5.727, 2.728, -11.781], [-3.903, 4.195, -11.56], [-2.055, 2.761, -11.202], [-5.79, 1.42, -9.744], [-7.639, 5.426, -9.749], [-3.897, 5.465, -9.619], [-1.9, 1.288, -9.484], [-5.794, 2.717, -7.753], [-1.916, 2.745, -7.64], [-7.696, 4.102, -7.758], [-3.868, 4.086, -7.7], [-3.864, -0.0, -5.778], [-5.782, 1.371, -5.803], [0.011, -0.003, -5.798], [-1.924, 1.353, -5.754], [-1.927, 2.725, -3.854], [-3.854, 4.088, -3.854], [-5.781, 2.725, -3.854], [0.0, 4.088, -3.854], [0.0, 0.0, -1.927], [-1.927, 1.362, -1.927], [-3.854, 0.0, -1.927], [-5.781, 1.362, -1.927], [-5.781, 2.725, 0.0], [0.0, 4.088, 0.0], [-1.927, 2.725, 0.0], [-3.854, 4.088, 0.0], [-3.854, 0.0, 1.927], [-5.781, 1.362, 1.927], [0.0, 0.0, 1.927], [-1.927, 1.362, 1.927], [-1.927, 2.725, 3.854], [-3.854, 4.088, 3.854], [-5.781, 2.725, 3.854], [0.0, 4.088, 3.854], [0.009, 0.026, 5.728], [-1.939, 1.368, 5.798], [-3.858, -0.018, 5.804], [-5.763, 1.36, 5.804], [-7.664, 4.033, 7.562], [-3.878, 4.105, 7.78], [-1.943, 2.772, 7.723], [-5.75, 2.678, 7.782], [-7.705, 5.546, 9.297], [-1.925, 1.37, 9.601], [-3.863, 5.466, 9.744], [-5.784, 1.439, 9.886], [-0.198, 4.08, 11.086], [-1.005, 1.823, 11.753], [-3.872, 4.118, 11.812], [-6.08, 2.824, 12.207], [-6.277, 5.569, 12.291], [-3.364, 1.773, 13.139], [-1.587, 4.438, 13.082], [-0.317, 1.614, 14.163], [-4.436, 4.488, 14.114], [-5.247, 1.692, 14.862], [-7.248, 4.364, 14.91], [-2.366, 5.732, 15.731], [-2.412, 2.972, 15.69], [-7.143, 1.614, 16.683], [-5.296, 4.359, 16.688], [-4.286, 1.611, 17.494], [-0.471, 4.325, 17.512], [-1.455, 1.593, 18.386], [-3.214, 4.371, 18.324], [-6.233, 5.708, 19.288], [-6.215, 2.97, 19.221], [-3.472, 1.626, 20.095], [-1.277, 4.426, 20.298]]}}], "notes_on_the_results": {"notes": ["in cells 2 and 4 the two interfaces together are rich in the semiconductor's anions, as the search could choose among a face's endings and add atoms; a real contact with fewer to draw on could have another barrier", "in 2 of its 4 cells the two crystals have mixed, so the interface isn't abrupt: the barrier there is that of the mixed layer found, and not of the contact's own crystal and face, and the interface energy includes the heat of that reaction, as far as this thin cell and short search let it go", "the search could add or remove atoms at the chemical potentials given, as if from a reservoir, and the interface energy includes what that gained; had the two crystals been their only source, with pure elements left over, the same cells would give 1.06 J/m², or less if those elements reacted in turn"]}, "run_times": ["structure search with the learned potential PET-MAD, 4 runs (80 to 168 atoms): 396 to 1,212 s each on 16 vCPUs (AMD EPYC).", "r²SCAN relaxation in our DFT code, 4 runs (80 to 168 atoms): 138 to 544 s each on 16 vCPUs (AMD EPYC).", "r²SCAN single point in our DFT code (168 atoms): 1,214 s on 16 vCPUs (AMD EPYC).", "r²SCAN single point in our DFT code, 2 runs (80 to 122 atoms): 79 to 138 s each on 16 vCPUs (AMD EPYC).", "r²SCAN single point in our DFT code (168 atoms): 265 s on 60 vCPUs (AMD EPYC)."]}